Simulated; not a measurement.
{"formula": "Cs3Rb4KF8", "space_group": "R-3m", "property": "spin–orbit splittings at the band edges", "method": {"name": "r²SCAN with spin–orbit coupling", "program": "dft", "known_error": "In our tests on 11 semiconductors with no atom heavier than tellurium, r²SCAN's split-off energies were typically 5% under the measured ones (in Carrier and Wei, arXiv:cond-mat/0403409), while its gaps are usually too narrow, and its spin splittings have had only one test against measurement (Sakano et al., arXiv:1205.3005)."}, "notes": ["The bands, and so the gap, were made self-consistent with spin–orbit coupling, with no atom moved.", "The crystal has an inversion, which with time reversal keeps every level twofold, so no band's spins are split.", "The remaining notes are on the crystal's structure and ground state.", "The gap of a halide in r²SCAN is typically 25 to 35% too narrow, by our tests."], "structure": {"cell": {"a": 8.138, "c": 19.907}, "sites": [["Cs", "9d", 0.5, 0, 0.5], ["Rb", "3a", 0, 0, 0], ["Rb", "9e", 0.5, 0, 0], ["K", "3b", 0, 0, 0.5], ["F", "6c", 0, 0, 0.2561], ["F", "18h", 0.1599, 0.8401, 0.5854]], "relaxed_in": "r²SCAN", "starting_structure": "a calculated one from the Alexandria database"}, "values": {"r²SCAN_gap_without_the_coupling_eV": 6.17, "r²SCAN_gap_with_the_coupling_eV": 6.14, "valence_top_at": "Γ", "conduction_bottom_at": "Γ", "valence_spin_splitting_meV": 0, "valence_spin_splitting_coefficient_α_eV_Å": 0, "conduction_spin_splitting_meV": 0, "conduction_spin_splitting_coefficient_α_eV_Å": 0}, "ground_state": {"method": "r²SCAN", "program": "dft", "energy_above_hull_meV_per_atom": 17, "magnetic_order": "none"}, "notes_on_the_results": {"notes": ["Without the coupling, neither edge is a threefold level that lies clear of the other bands, so no split-off energy is given."]}, "run_times": {"this_property": ["r²SCAN+SOC single point with band energies (16 atoms, 3×3×3 k-mesh, with a search for the band edges over many further k-points): 19 s on 16 vCPUs (AMD EPYC)."]}}